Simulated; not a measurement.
{"formula": "InGa3O6", "space_group": "P-1", "property": "vacancy", "of": {"defect": "Ga vacancy", "site": ["Ga", "2i", 0.1081, 0.1729, 0.7089], "charge": 0}, "method": {"name": "r²SCAN supercell, relaxed in a fixed cell", "program": "dft", "known_error": "In 25 pure metals the vacancy's energy was 0.3 eV from the measured one on average and up to 1.1 eV off, and five vacancies other than O's in compounds with a gap were 0.2 to 1.1 eV too low; no alloy or metallic compound was checked, and of magnetic compounds only two oxides, whose O vacancies were 0.3 and 0.9 eV too high."}, "notes": ["It is in a supercell of 100 atoms that repeats every 10.7 Å.", "In the compound the chemical potential of Ga is at most its element's, and wherever it is lower, the vacancy costs less by as much.", "Only the neutral defect was calculated, though in a crystal with a gap a charged one may cost less.", "An element's sites are numbered in the order in which the structure lists them.", "The remaining notes are on the crystal's structure and ground state.", "The gap in r²SCAN is typically 20 to 30% too narrow, by our tests."], "structure": {"cell": {"a": 6.289, "b": 6.498, "c": 6.677, "alpha": 72, "beta": 61.95, "gamma": 75.79}, "sites": [["In", "2i", 0.0768, 0.3118, 0.195], ["Ga", "2i", 0.1081, 0.1729, 0.7089], ["Ga", "2i", 0.4052, 0.8117, 0.2941], ["Ga", "2i", 0.4222, 0.6883, 0.8169], ["O", "2i", 0.0628, 0.6664, 0.0614], ["O", "2i", 0.1295, 0.9665, 0.2635], ["O", "2i", 0.2392, 0.3233, 0.4042], ["O", "2i", 0.3013, 0.6778, 0.6035], ["O", "2i", 0.3683, 0.0101, 0.7688], ["O", "2i", 0.4555, 0.3527, 0.9321]], "relaxed_in": "r²SCAN", "starting_structure": "an ordered model of a disordered alloy, made by putting other elements into a structure from the Materials Project or the Crystallography Open Database and relaxing it with the learned potential PET-OMat"}, "values": {"formation_energy_with_its_atom_put_in_its_element_eV": 9.22, "the_same_with_no_atom_moved_eV": 10.23, "element_as": "α-Ga (space group Cmce)", "change_of_net_moment_muB": 1.0}, "ground_state": {"method": "r²SCAN", "program": "dft", "energy_above_hull_meV_per_atom": 12, "magnetic_order": "none"}, "notes_on_the_results": {"notes": ["Of the sites that DFT relaxed, the cheapest is Ga1.", "Relaxing moves the nearest atoms: 4 O by between 0.72 Å inwards and 0.22 Å outwards. That counts only the distance from the site, and the whole move is up to 1.46 Å. The distances that shorten by 0.4 Å or more, to under 3.6 Å, are 1 O–O from 2.93 to 1.32 Å, 1 Ga–O from 3.77 to 2.77 Å, 1 In–O from 4.51 to 3.16 Å, 1 O–O from 3.08 to 2.56 Å, 1 O–O from 3.43 to 2.92 Å and 1 O–O from 3.97 to 3.16 Å.", "The crystal's gap in r²SCAN is 2.64 eV, and the vacancy leaves 2.0 electrons in it, about 0.3 eV above the valence band, and 4.0 electrons in it, about 0.7 eV above the valence band, and 1.0 empty states in it, about 1.8 eV above the valence band. Further filled levels lie up to about 0.2 eV above the valence band.", "A learned potential (PET-OMat) gave DFT its first guesses. It also pushed the atoms around this vacancy to look for other minima, and the lowest that it reached in that way led DFT to the form that counts. Such a search can miss a still lower one. 12 further starting structures for DFT had a new bond between two of the vacancy's anions. Those gave no clearly lower form. Also relaxed: Ga2 from a pushed guess, 0.04 eV higher (its largest move is O's 1.48 Å, its shortest new contact is O–O at 1.32 Å and its highest filled level lies about 0.9 eV above the valence band); Ga1 from a starting structure with bonded anions, 0.37 eV higher (its largest move is O's 1.28 Å, its shortest new contact is O–O at 1.32 Å and its highest filled level lies about 1.1 eV above the valence band); Ga1 from its first guess, 0.46 eV higher (its largest move is O's 0.22 Å and its highest filled level lies about 0.4 eV above the valence band); Ga2 from a starting structure with bonded anions, 0.47 eV higher; Ga2 from its first guess, 0.62 eV higher; Ga3 from a pushed guess, 0.68 eV higher; Ga1 from a starting structure with bonded anions, 0.80 eV higher; Ga1 from a starting structure with bonded anions, 0.96 eV higher; Ga2 from a starting structure with bonded anions, 0.99 eV higher; Ga3 from its first guess, 1.04 eV higher; Ga2 from a starting structure with bonded anions, 1.05 eV higher; Ga3 from a starting structure with bonded anions, 1.74 eV higher; and 2 more."]}, "run_times": {"this_property": ["The learned potential PET-OMat, relaxations of a supercell with a vacancy (99 atoms, 3 defect positions): 3.0 min on 16 vCPUs (AMD EPYC).", "r²SCAN relaxation in a fixed cell, 39 runs (8 k-points): from 54 s (99 atoms, 5 steps) to 5.0 min (99 atoms, spin-polarised, 14 steps) on 16 vCPUs (AMD EPYC), summing to 92 min.", "r²SCAN single point, 47 runs: from 16 s (20 atoms, 90 k-points) to 2.5 min (99 atoms, 8 k-points, spin-polarised) on 16 vCPUs (AMD EPYC), summing to 66 min.", "r²SCAN single point (20 atoms, 40 k-points): 18 s on 4 vCPUs (AMD EPYC).", "Together these used 43 vCPU-hours.", "Its runs, timed or not, include those on the perfect crystal, but not any shared ones behind its element's energy."]}}